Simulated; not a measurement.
{"formula": "Sr2Bi2O7", "space_group": "Imma", "property": "point defect", "of": {"defect": "W on Bi's site", "site": ["Bi", "4d", 0.25, 0.25, 0.75]}, "method": {"name": "HSE06 supercell at one k-point, with the atoms held where r²SCAN left them after a search in PBEsol, and corrected for its size", "program": "VASP 6.6.1, with our DFT code for the band gap and the permittivities, and pydefect 0.10.1 for the correction"}, "notes": ["Charges from +1 to −1 were calculated, in a supercell of 88 atoms whose images lie 11.1 Å apart. There, at one mean-value k-point, away from Γ, VASP relaxed eleven defect structures with PBEsol, and then, with r²SCAN, the best at each charge that the defect held. A relaxation stops, often at its first step in the second functional, once it is predicted to gain under 4 meV more in the first or 8 meV in the second, and that gain is counted. One that runs out of steps may have up to 50 meV left. The size correction (after Kumagai and Oba) uses a static permittivity of 15 to 24 by axis. Of two sites it is on the one that is lowest at a charge of +1, by 0.07 eV in PBEsol. Its other charges were started only there, and on another site its levels may differ.", "Only the nearest neighbours are listed, so longer bonds may be left out.", "A shallow level's depth isn't the hybrid's own, since the model takes its mass and permittivity from the study in r²SCAN.", "Spin–orbit coupling is left out, though it is strong in the 5d shell of W, so any level or spin that involves that shell is less sure."], "caution": "Some of these results are doubtful; see the notes after them.", "structure": {"cell": {"a": 7.814, "b": 10.811, "c": 7.892}, "sites": [["Sr", "4a", 0, 0, 0], ["Sr", "4c", 0.25, 0.25, 0.25], ["Bi", "4b", 0, 0, 0.5], ["Bi", "4d", 0.25, 0.25, 0.75], ["O", "4e", 0, 0.25, 0.8526], ["O", "8h", 0, 0.0949, 0.2747], ["O", "16j", 0.2115, 0.1185, 0.5599]], "relaxed_in": "r²SCAN", "starting_structure": "a guess, made by putting other elements into another crystal's structure, and relaxing or resizing it with learned potentials"}, "values": {"host_band_gap_eV": 1.67, "stable_charges": [1, 0], "further_charges_may_be_stable": true, "transition_levels": [{"charges": "+1/0", "above_valence_band_eV": 1.66, "below_conduction_band_eV": 0.01, "kind": "shallow donor"}]}, "ground_state": {"method": "r²SCAN", "program": "our DFT code", "energy_above_hull_meV_per_atom": 0, "magnetic_order": "none"}, "notes_on_the_results": {"notes": ["VASP then ran HSE06 on two of the defect's structures and on the perfect cell, with the atoms held. Those are the states that were stable in r²SCAN or might become so, with any other spin that lay lowest in PBEsol but that neither of the two could hold, and the hybrid hasn't tested any other charge. The valence-band top is the perfect cell's highest level, moved by r²SCAN's step from its k-point to the true top, and the gap of 1.7 eV is HSE06's by our DFT code. These values leave out spin–orbit coupling, which widens the ground state's gap by 0.04 eV.", "As the Fermi level rises through the gap, the defect's charge goes from +1 to 0. (+1/0) is shallow: no deeper state of its electron was found, and a hydrogen-like model with a calculated band mass of 0.3 free-electron masses binds it by roughly 0.013 eV. No negative state was found to be stable in the gap.", "Counting from the valence-band top, the study from r²SCAN's energies, in the same gap, has (+1/0) shallow, about 0.013 eV from the conduction-band bottom by a hydrogen-like model.", "At a charge of +1, it has 6 O at 1.93 Å, where Bi had 6 O at 2.09 to 2.11 Å.", "In HSE06 some of the charge is in a band at a charge of 0, so that state is left out.", "Where W has a partly filled d or f shell, its levels are less sure, since its structures and spins come from semilocal functionals, and a hybrid too can misplace such a shell. At a charge of −1 the extra electrons spread widely from each of the search's usual starting structures that settled in PBEsol, whose conduction band lies too low. So four distorted starting structures were relaxed again at a k-point where that band lies 0.67 eV higher. None gave a settled structure with those electrons localised in the gap. A DX centre isn't ruled out.", "These further numbers aren't settled. A state at a charge of 0 isn't counted, since some of the charge is in a band. If it is counted, then by HSE06's own states, at +1 and 0, (+1/0) lies 0.42 eV inside the conduction band. The energy of so spread an electron depends on the cell. At its one k-point, the perfect crystal's lowest empty level lies 0.48 eV above the conduction-band bottom, and the electron gains up to 0.10 eV by exchange with itself.", "The remaining notes are on the crystal's structure and ground state.", "At its size, the gap in r²SCAN is typically 20 to 40% too narrow, by our tests, and can be under half the real one."], "on_the_method": {"known_error": "Twenty donors' levels were 0.13 eV from measured ones on average, but the eight deeper than 0.1 eV were 0.3 off and the worst 1.2."}}, "run_times": {"this_property": ["Our DFT code, r²SCAN single point (22 atoms, 3×3×3 k-mesh): 12 s on 4 vCPUs (AMD EPYC).", "Our DFT code, HSE06 single point with band energies (22 atoms, 48 k-points, bands at 3 k-points): 16 min on 16 vCPUs (AMD EPYC).", "Our DFT code, r²SCAN single point with band energies (22 atoms, 4×4×4 k-mesh, bands at 4 k-points): 23 s on 4 vCPUs (AMD EPYC).", "Our DFT code, r²SCAN DFPT Γ-point phonons, permittivity and Born charges with their ground state (22 atoms, 4×4×4 k-mesh, further k-points of its own for the field's response): 2.1 min on 16 vCPUs (AMD EPYC).", "pydefect, finite-size charge corrections, 12 runs: 2 to 4 s each on 4 vCPUs (AMD EPYC), summing to 32 s.", "Its runs, timed or not, include those on the perfect crystal, and the semilocal search for the defect's structures."]}}